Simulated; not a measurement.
{"formula": "BaSrNBr", "space_group": "R3m", "property": "refractive index and optical absorption", "method": {"name": "r²SCAN+rVV10 by independent particles, moved to HSE06's gap, without excitons, local fields, phonons or spin–orbit coupling", "program": "dft", "known_error": "In our tests on 54 crystals with direct gaps over 1.2 eV, it missed the refractive index measured below the gap by 3% on average, while Abbe numbers were about a quarter too high, and absorption near the edge was often only half the measured."}, "notes": ["The onsets share the error of HSE06's gap. In our tests on 150 semiconductors to which it gave 1 to 4 eV, HSE06 missed the measured gap by 0.3 eV on average, and was up to about 1 eV too narrow in ionic ones.", "Coordinates of k are in the reciprocal axes of the conventional cell.", "The remaining notes are on the crystal's structure and ground state.", "The gap in r²SCAN+rVV10 is typically 20 to 30% too narrow, by our tests."], "structure": {"cell": {"a": 3.966, "c": 22.924}, "sites": [["Ba", "3a", 0, 0, 0], ["Sr", "3a", 0, 0, 0.2103], ["N", "3a", 0, 0, 0.6024], ["Br", "3a", 0, 0, 0.7793]], "relaxed_in": "r²SCAN+rVV10", "starting_structure": "a calculated one from the Alexandria database"}, "values": {"refractive_index_at_long_wavelengths": 2.21, "electronic_permittivity": 4.9, "refractive_index_at_589_nm": 2.36, "refractive_index_at_589_nm_by_polarisation": {"across c": 2.38, "along c": 2.33}, "birefringence_at_long_wavelengths": 0.024, "birefringence_at_589_nm": 0.042, "abbe_number": 9.1, "onset_of_direct_absorption_at_1_per_μm_eV": 2.82, "onset_above_band_gap_eV": 0.11, "onset_of_direct_absorption_at_10_per_μm_eV": 3.42, "direct_absorption_at_589_nm_per_μm": 0, "efficiency_of_an_ideal_solar_cell_0.5_μm_thick_by_direct_absorption_percent": 6.4}, "ground_state": {"method": "r²SCAN+rVV10", "program": "dft", "energy_above_hull_meV_per_atom": 0, "magnetic_order": "none"}, "notes_on_the_results": {"notes": ["Every transition is moved up by 0.68 eV, which makes the least direct gap 2.76 eV, as in HSE06. The band gap in HSE06 is 2.71 eV, and without phonons nothing is absorbed between the two.", "The transition across r²SCAN+rVV10's least direct gap, at the zone-boundary point k = (0, 0.5, 1), is weak: its Kane energy 2|p|²/m is 0.15 eV, as a mean over polarisations (0.17 across c and 0.12 along c). That is summed over the 2 transitions within about 0.03 eV of the lowest. No transition at that point up to 3.0 eV higher has a mean Kane energy of 1 eV.", "Up to 10 eV, the mean ε₂, smoothed by 0.1 eV, has peaks of 6.0 at 3.9 eV, 6.4 at 4.6 eV, 5.1 at 7.8 eV and 5.6 at 8.6 eV.", "Sunlight (AM1.5G) offers 3.9 mA/cm² above the band gap of 2.71 eV, of which a film 500 nm thick on a mirror, with no reflection at its front, absorbs 2.9. With only the radiative loss of a perfect absorber with that gap, a film's efficiency would be 6.4%."]}, "run_times": {"this_property": ["HSE06 single point with band energies (4 atoms, 100 k-points, bands at 3 k-points): 6 s on 16 vCPUs (AMD EPYC).", "r²SCAN+rVV10 single point with independent-particle optics (4 atoms, 196 k-points, 46 bands, k·p interpolation between the k-points): 14 s on 4 vCPUs (AMD EPYC).", "r²SCAN+rVV10 single point with independent-particle optics (4 atoms, 196 k-points, 1 k-point for the optics, 18 empty bands): 11 s on 4 vCPUs (AMD EPYC).", "Together these used 3.3 vCPU-minutes."]}}